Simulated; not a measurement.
{"formula": "Zr3Rh2AuAl3", "space_group": "P-62m", "property": "electric field gradients and quadrupole couplings", "method": {"name": "r²SCAN", "program": "dft", "known_error": "These runs use's own PAW data, which differ from the ground state's."}, "notes": ["The gradients are for atoms at rest. Vzz is the tensor's principal value of largest size. A coupling is the size of eQVzz/h, for the isotope's tabulated quadrupole moment Q (Stone, IAEA, INDC(NDS)-0833, 2021).", "Spin–orbit coupling is left out, which can move the gradients at and beside Au. In our tests it moved some heavy elements' by next to nothing, and Bi's in Bi₂Se₃ by over half."], "caution": "Some of these results are doubtful; see the notes after them.", "values": {"sites": {"Zr": {"Vzz_1e21_V_per_m2": 5.22, "asymmetry": 0.16, "isotope": "91Zr", "quadrupole_coupling_size_MHz": 22.2, "highest_NQR_line_MHz": 6.63}, "Rh": {"Vzz_1e21_V_per_m2": 18.4, "asymmetry": 0.0}, "Au": {"Vzz_1e21_V_per_m2": 26.5, "asymmetry": 0.0, "Vzz_axis": "along c", "isotope": "197Au", "quadrupole_coupling_size_MHz": 350, "highest_NQR_line_MHz": 175}, "Al": {"Vzz_1e21_V_per_m2": 2.08, "asymmetry": 0.77, "isotope": "27Al", "quadrupole_coupling_size_MHz": 7.37, "highest_NQR_line_MHz": 2.02}}}, "structure": {"cell": {"a": 7.274, "c": 3.464}, "sites": [["Zr", "3f", 0.4034, 0, 0], ["Rh", "2d", "1/3", "2/3", 0.5], ["Au", "1a", 0, 0, 0], ["Al", "3g", 0.7306, 0, 0.5]], "relaxed_in": "r²SCAN", "starting_structure": "a calculated one from the Open Quantum Materials Database"}, "ground_state": {"method": "r²SCAN", "program": "dft", "energy_above_hull_meV_per_atom": 43, "magnetic_order": "none"}, "notes_on_the_results": {"notes": ["By Löwdin's projections in the DFT code, Au's d orbitals hold 9.49 electrons, and dxy + dx²−y² − (dxz + dyz)/2 − dz² is −0.03, with z along the axis of Vzz. These counts move charge from anions to cations, so they compare only between sites with like neighbours, and to about 0.03 electron. A positive imbalance makes Vzz more positive, but uneven p orbitals, which aren't counted, often outweigh it.", "The gradient at Au is less sure than the known error says. Those of linear gold(I) were 11 to 38% too small, and those of square-planar gold(III) up to 1.9 mm/s off, most of all where the measured one is near zero.", "At Zr, Rh and Al, a coarser mesh of k-points may change the gradient by up to a quarter, or by 0.04 × 10²¹ V/m² where it is small."]}, "run_times": {"this_property": ["r²SCAN single point with electric field gradients (9 atoms, 2,904 k-points): 2.3 min on 4 vCPUs (Intel Xeon).", "r²SCAN single point with electric field gradients on a coarser k-mesh as a check (9 atoms, 1,458 k-points): 42 s on 4 vCPUs (Intel Xeon).", "r²SCAN single point (9 atoms, 686 k-points): 25 s on 4 vCPUs (AMD EPYC).", "Together these used 14 vCPU-minutes."]}}